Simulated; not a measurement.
{"material": "Hf0.5Zr0.5O2 with Sc on 6.25% of the cation sites and compensating vacancies on 1.56% of the O sites, as a (001) film at 0% biaxial strain", "wanted": "its permittivity, stiffness and piezoelectric constants", "series": ["Hf0.5Zr0.5O2 with 2 X on cation sites and 1 anion vacancy, in a cell of 32 formula units, as a (001) film at 0% strain: the element X changes", "Fluorite oxides with 2 Sc on cation sites and 1 anion vacancy, in a cell of 32 formula units, as a (001) film at 0% strain: the host changes", "Hf0.5Zr0.5O2 with 2n Sc on cation sites and n anion vacancies, in a cell of 32 formula units, as a (001) film at 0% strain: the number n changes", "Hf0.5Zr0.5O2 with 2 Sc on cation sites and 1 anion vacancy, in a cell of 32 formula units, as a (001) film: the strain changes"], "method": "Plane-wave PAW DFT in our DFT code, at 0 K, in a neutral periodic cell of 32 formula units, Hf15Zr15Sc2O63, with a smooth cutoff centred at 570 eV (510 in HSE06). Structures were searched with the learned potential PET-MAD, and relaxed on the forces of r²SCAN+rVV10. The cations are in one fixed quasi-random arrangement. Vacancies and guest anions are on the lowest sites that a search of each stress-free phase found. The search for the tetragonal phase leans against forms in which Hf and Zr lose their eighth bond, so such a form can lie lower. The film is a bulk cell with no surfaces, whose plane is held at this strain from the same composition's stress-free polar phase (positive is tensile). It can stretch and shear out of that plane. The other phases are clamped to that plane, each in the lowest of the orientations that fit it best. One that wasn't found may last in an orientation that fits less well. Values in r²SCAN, PBEsol and LDA are each relaxed again in that functional, on its own lattice. Gaps are between the last filled and the first empty level on four k-points that include Γ, after a search for lower electronic states, and HSE06's are on the r²SCAN+rVV10 structures. Optical permittivities and Born charges are by perturbation theory, on k-points that our DFT code refines. The ions' harmonic response, the stiffness and the Berry phases are by finite differences on the k-point (¼, ¼, ¼).", "definitions": "Permittivities are relative and at fixed strain, stiffnesses are at fixed field, and piezoelectric constants are the proper ones. All are those of one domain, with no part from moving walls, hopping defects or a change of phase. Axes 1, 2 and 3 are x, y and z, which lie along or near each cell's a, b and c. In the polar phase a is the long axis, and c points along the polarisation as counted from the fluorite structure. The tetragonal phase has a cell like the fluorite's, and its fourfold axis is that of its largest shift, which is usually a. d33f is along the normal of the film, with the plane across it clamped. A mean is a third of the trace. Stiffnesses are the slopes of the stress in the strained state, and C13 is that of σ3. The effective polar frequency is that at which one vibration with all the Born charges' strength would give the ions' part of the permittivity. The shifts are means along axis 3, for a field or a strain along it, and linearity is tested only there. Coordinations are Hoppe's effective ones.", "known_errors": ["Mean errors of r²SCAN+rVV10 against measurements at room temperature, with marks that were set beforehand: monoclinic and polar fluorites' static permittivity, 17% on 4 values (mark 25%); bulk yttria-stabilised zirconia's static permittivity, 21% on 4 values (mark 20%) and 44% on 1 change with doping, which misses; doped tetragonal and cubic films' static permittivity, 41% on 6 values (mark 25%), which misses; yttria-stabilised zirconia's optical permittivity, 9% on 1 value (mark 10%).", "For HfO2 and its alloys alone, the sizes were off by these amounts: static permittivity −31 to +145% (8 values).", "For ZrO2 and its alloys alone, the sizes were off by these amounts: static permittivity −11 to +27% (6 values); optical permittivity +9% (1 value).", "Laboratories differ by up to about half on these permittivities. Stiffnesses, piezoelectric constants, strained films and uncompensated vacancies weren't checked against measurements.", "Against denser k-meshes, in one or two doped cells, the semilocal permittivities, stiffnesses and e33 moved by 0.2% at most, and the shears' e by under 2%, but the one k-point splits tetragonal HfO2's two equal principal values by up to 6%.", "In 16 polar cells VASP, along our DFT code's patterns of shifts, differed on average by 2.9% in the ions' part of ε33, 3.7% in e33 and 0.6% in C33.", "In 3 doped hafnias, the standard deviation between two or three quasi-random arrangements was 0 to 2% in the monoclinic phase's mean static permittivity, 1 to 5% in the polar one's, 18 to 39% in the tetragonal one's and 7 to 43% in e33.", "In 5 doped zirconias, the standard deviation between two or three quasi-random arrangements was 0 to 1% in the monoclinic phase's mean static permittivity, 1 to 10% in the polar one's, 2 to 7% in the tetragonal one's and 3 to 32% in e33."], "doubts": ["Some of these results are doubtful; see the notes after them."], "phases": {"polar orthorhombic (Pca2₁)": {"mean_static_permittivity": {"r²SCAN+rVV10": 22.6, "r²SCAN": 23.3, "PBEsol": 24.0, "LDA": 22.6}, "static_permittivity_normal_to_the_film": {"r²SCAN+rVV10": 24.3, "r²SCAN": 25.0, "PBEsol": 25.2, "LDA": 23.7}, "static_permittivity_11_22_33": {"r²SCAN+rVV10": [19.8, 23.9, 24.3], "r²SCAN": [20.3, 24.8, 25.0], "PBEsol": [21.0, 25.7, 25.2], "LDA": [19.9, 24.2, 23.7]}, "mean_optical_permittivity": {"r²SCAN+rVV10": 4.85, "r²SCAN": 4.83, "PBEsol": 5.28, "LDA": 5.28}, "e33_C_per_m2": {"r²SCAN+rVV10": -1.31, "r²SCAN": -1.18, "PBEsol": -1.26, "LDA": -1.43}, "e31_C_per_m2": {"r²SCAN+rVV10": -1.31, "r²SCAN": -1.57, "PBEsol": -1.28, "LDA": -0.95}, "e32_C_per_m2": {"r²SCAN+rVV10": -1.5, "r²SCAN": -1.5, "PBEsol": -1.44, "LDA": -1.4}, "e15_C_per_m2": {"r²SCAN+rVV10": -0.19, "r²SCAN": -0.25, "PBEsol": -0.2, "LDA": -0.13}, "e24_C_per_m2": {"r²SCAN+rVV10": 0.66, "r²SCAN": 0.66, "PBEsol": 0.7, "LDA": 0.73}, "d33f_pm_per_V": {"r²SCAN+rVV10": -3.36, "r²SCAN": -2.99, "PBEsol": -3.34, "LDA": -3.66}, "C11_C22_C33_GPa": {"r²SCAN+rVV10": [380, 394, 392], "r²SCAN": [360, 392, 393], "PBEsol": [366, 377, 376], "LDA": [400, 397, 390]}, "C23_C13_C12_GPa": {"r²SCAN+rVV10": [131, 116, 151], "r²SCAN": [129, 108, 140], "PBEsol": [128, 115, 147], "LDA": [137, 132, 166]}, "C44_C55_C66_GPa": {"r²SCAN+rVV10": [86, 87, 122], "r²SCAN": [85, 81, 117], "PBEsol": [80, 81, 115], "LDA": [84, 90, 125]}, "gap_eV": {"r²SCAN+rVV10": 3.88, "r²SCAN": 3.95, "PBEsol": 3.49, "LDA": 3.45, "HSE06": 5.02}, "lattice_constants_A": {"r²SCAN+rVV10": [5.241, 5.04, 5.074], "r²SCAN": [5.257, 5.051, 5.088], "PBEsol": [5.233, 5.034, 5.066], "LDA": [5.187, 4.996, 5.024]}, "what_explains_them_in_r²SCAN+rVV10": {"angles_deg": [89.8, 89.8, 90.0], "volume_per_cation_site_A3": 33.51, "density_g_per_cm3": 7.966, "by_element": {"Sc": {"coordination": 6.2, "bond_A": 2.137, "bader_charge_e": 2.12, "mean_born_charge_e": 3.92, "shift_against_O_pm_per_MV_per_cm": 0.97, "shift_against_O_pm_per_percent_of_strain": -1.31}, "Hf": {"coordination": 6.7, "bond_A": 2.129, "bader_charge_e": 2.73, "mean_born_charge_e": 5.21, "shift_against_O_pm_per_MV_per_cm": 0.75, "shift_against_O_pm_per_percent_of_strain": -0.96}, "Zr": {"coordination": 6.7, "bond_A": 2.142, "bader_charge_e": 2.69, "mean_born_charge_e": 5.3, "shift_against_O_pm_per_MV_per_cm": 0.83, "shift_against_O_pm_per_percent_of_strain": -1.01}, "O": {"coordination": 3.4, "bond_A": 2.134, "bader_charge_e": -1.36, "mean_born_charge_e": -2.63}}, "mean_stress_in_the_plane_GPa": 0.0, "anions'_mean_polar_shift_A": 0.272, "vacancies'_and_guest_anions'_sites": [{"what": "anion vacancy", "bonded_sites": ["Hf", "Sc", "Zr"], "nearest_dopant_A": 2.0}], "effective_polar_frequency_per_cm": 309, "ions'_part_of_the_permittivity_33": {"linear": 19.5, "between fields of ±1 MV/cm": 19.5}, "with_the_ions_clamped": {"e33_C_per_m2": 0.61, "C33_GPa": 435}, "ions'_part_of_e33_C_per_m2": {"linear": -1.92, "between strains of ±0.5%": -1.92}}}, "tetragonal (P4₂/nmc)": {"orientation": "It has its fourfold axis in the film's plane.", "mean_static_permittivity": {"r²SCAN+rVV10": 60.1, "r²SCAN": 100.5, "PBEsol": 64.5, "LDA": 49.9}, "static_permittivity_normal_to_the_film": {"r²SCAN+rVV10": 78.8, "r²SCAN": 181.2, "PBEsol": 85.8, "LDA": 63.0}, "static_permittivity's_principal_values": {"r²SCAN+rVV10": [18.7, 77.7, 84.0], "r²SCAN": [18.8, 90.0, 192.7], "PBEsol": [19.9, 84.7, 88.8], "LDA": [20.0, 61.0, 68.8]}, "mean_optical_permittivity": {"r²SCAN+rVV10": 4.88, "r²SCAN": 4.85, "PBEsol": 5.31, "LDA": 5.33}, "gap_eV": {"r²SCAN+rVV10": 4.45, "r²SCAN": 4.5, "PBEsol": 4.01, "LDA": 4.0, "HSE06": 5.59}, "lattice_constants_A": {"r²SCAN+rVV10": [5.241, 5.04, 5.061], "r²SCAN": [5.257, 5.051, 5.076], "PBEsol": [5.233, 5.034, 5.053], "LDA": [5.187, 4.996, 5.006]}, "share_of_Hf_and_Zr_with_eight_bonds_of_those_that_vacancies_allow": {"r²SCAN+rVV10": 0.99, "r²SCAN": 0.91, "PBEsol": 0.95, "LDA": 0.99}, "what_explains_them_in_r²SCAN+rVV10": {"angles_deg": [90.4, 90.6, 90.0], "volume_per_cation_site_A3": 33.42, "density_g_per_cm3": 7.987, "by_element": {"Sc": {"coordination": 6.1, "bond_A": 2.146, "bader_charge_e": 2.13, "mean_born_charge_e": 3.95, "shift_against_O_pm_per_MV_per_cm": 13.94}, "Hf": {"coordination": 6.4, "bond_A": 2.128, "bader_charge_e": 2.73, "mean_born_charge_e": 5.26, "shift_against_O_pm_per_MV_per_cm": 14.24}, "Zr": {"coordination": 6.5, "bond_A": 2.152, "bader_charge_e": 2.69, "mean_born_charge_e": 5.37, "shift_against_O_pm_per_MV_per_cm": 14.97}, "O": {"coordination": 3.3, "bond_A": 2.14, "bader_charge_e": -1.36, "mean_born_charge_e": -2.65}}, "mean_stress_in_the_plane_GPa": 1.4, "anions'_mean_tetragonal_shift_along_a_b_c_A": [0.27, 0.01, 0.0], "vacancies'_and_guest_anions'_sites": [{"what": "anion vacancy", "bonded_sites": ["Hf", "Hf", "Sc", "Zr"], "nearest_dopant_A": 2.1}], "effective_polar_frequency_per_cm": 176, "ions'_part_of_the_permittivity_33": {"linear": 73.7, "between fields of ±1 MV/cm": 326.5}}}, "monoclinic (P2₁/c)": {"orientation": "It has its long axis (when stress-free) along the film's normal and its twofold axis in the film's plane.", "mean_static_permittivity": {"r²SCAN+rVV10": 18.2, "r²SCAN": 18.6, "PBEsol": 19.1, "LDA": 18.1}, "static_permittivity_normal_to_the_film": {"r²SCAN+rVV10": 15.5, "r²SCAN": 15.9, "PBEsol": 16.2, "LDA": 15.3}, "static_permittivity's_principal_values": {"r²SCAN+rVV10": [15.2, 19.5, 19.9], "r²SCAN": [15.6, 20.1, 20.2], "PBEsol": [16.0, 20.4, 21.0], "LDA": [15.1, 19.2, 20.0]}, "mean_optical_permittivity": {"r²SCAN+rVV10": 4.71, "r²SCAN": 4.68, "PBEsol": 5.1, "LDA": 5.12}, "gap_eV": {"r²SCAN+rVV10": 3.97, "r²SCAN": 4.03, "PBEsol": 3.56, "LDA": 3.5, "HSE06": 5.11}, "lattice_constants_A": {"r²SCAN+rVV10": [5.241, 5.04, 5.269], "r²SCAN": [5.257, 5.051, 5.298], "PBEsol": [5.233, 5.034, 5.278], "LDA": [5.187, 4.996, 5.226]}, "what_explains_them_in_r²SCAN+rVV10": {"angles_deg": [98.7, 90.0, 90.0], "volume_per_cation_site_A3": 34.4, "density_g_per_cm3": 7.759, "by_element": {"Sc": {"coordination": 6.2, "bond_A": 2.128, "bader_charge_e": 2.11, "mean_born_charge_e": 3.89, "shift_against_O_pm_per_MV_per_cm": 0.49}, "Hf": {"coordination": 6.7, "bond_A": 2.123, "bader_charge_e": 2.72, "mean_born_charge_e": 5.14, "shift_against_O_pm_per_MV_per_cm": 0.43}, "Zr": {"coordination": 6.6, "bond_A": 2.136, "bader_charge_e": 2.68, "mean_born_charge_e": 5.23, "shift_against_O_pm_per_MV_per_cm": 0.44}, "O": {"coordination": 3.4, "bond_A": 2.13, "bader_charge_e": -1.35, "mean_born_charge_e": -2.59}}, "mean_stress_in_the_plane_GPa": -0.9, "vacancies'_and_guest_anions'_sites": [{"what": "anion vacancy", "bonded_sites": ["Hf", "Sc", "Zr"], "nearest_dopant_A": 2.0}], "effective_polar_frequency_per_cm": 350, "ions'_part_of_the_permittivity_33": {"linear": 11.0, "between fields of ±1 MV/cm": 11.0}}}}, "r²SCAN+rVV10_structure_of_the_polar_phase": {"cell_A": [[10.482, 0.0, 0.0], [0.0, 10.08, 0.0], [0.029, 0.04, 10.148]], "fractional_positions": {"Sc": "0.9846 0.9948 0.9976; 0.7759 0.4708 0.7387", "Hf": "0.9833 0.9899 0.5029; 0.0175 0.7608 0.2508; 0.9837 0.4917 0.4980; 0.0171 0.2562 0.7512; 0.7347 0.7567 0.5006; 0.7341 0.2570 0.4988; 0.4987 0.7646 0.7400; 0.5147 0.7591 0.2494; 0.4871 0.4914 0.0016; 0.4863 0.4899 0.5024; 0.5183 0.2609 0.7517; 0.2657 0.9904 0.2477; 0.2318 0.7600 0.0011; 0.2307 0.7584 0.4989; 0.2328 0.2593 0.0019", "Zr": "0.0133 0.7574 0.7542; 0.9824 0.4920 0.9981; 0.0170 0.2567 0.2473; 0.7667 0.9892 0.7502; 0.7689 0.9942 0.2536; 0.7429 0.7669 0.0172; 0.7657 0.4921 0.2524; 0.7367 0.2584 0.0013; 0.4847 0.9921 0.9960; 0.4843 0.9949 0.4973; 0.5147 0.2596 0.2498; 0.2593 0.9939 0.7503; 0.2670 0.4900 0.7509; 0.2661 0.4926 0.2499; 0.2332 0.2582 0.4993", "O": "0.8624 0.8536 0.8771; 0.8810 0.8515 0.6260; 0.8684 0.8542 0.3782; 0.8837 0.8558 0.1307; 0.9132 0.5959 0.8240; 0.8184 0.5877 0.5656; 0.9354 0.5904 0.3192; 0.8155 0.5908 0.0716; 0.8730 0.3467 0.8734; 0.8857 0.3497 0.6220; 0.8657 0.3552 0.3748; 0.8840 0.3588 0.1246; 0.9339 0.0862 0.8114; 0.8139 0.0858 0.5669; 0.9352 0.0901 0.3247; 0.8177 0.0923 0.0744; 0.6169 0.8600 0.8726; 0.6293 0.8919 0.6252; 0.6157 0.8915 0.3754; 0.6333 0.8991 0.1265; 0.5746 0.6529 0.5850; 0.6835 0.6620 0.3214; 0.5722 0.6584 0.0710; 0.6209 0.3987 0.8740; 0.6338 0.3880 0.6233; 0.6164 0.3949 0.3760; 0.6335 0.3939 0.1256; 0.6794 0.1532 0.8245; 0.5659 0.1596 0.5709; 0.6826 0.1608 0.3216; 0.5650 0.1603 0.0683; 0.3610 0.8556 0.8712; 0.3773 0.8574 0.6197; 0.3649 0.8542 0.3716; 0.3857 0.8552 0.1214; 0.4448 0.5925 0.8227; 0.3227 0.5951 0.5743; 0.4358 0.5919 0.3243; 0.3201 0.5923 0.0699; 0.3702 0.3554 0.8755; 0.3856 0.3560 0.6257; 0.3676 0.3578 0.3762; 0.3831 0.3559 0.1245; 0.4360 0.0856 0.8143; 0.3148 0.0899 0.5675; 0.4339 0.0889 0.3171; 0.3183 0.0888 0.0668; 0.1151 0.8921 0.8757; 0.1304 0.8928 0.6247; 0.1164 0.8957 0.3763; 0.1370 0.8908 0.1280; 0.1811 0.6558 0.8231; 0.0685 0.6570 0.5717; 0.1835 0.6603 0.3220; 0.0659 0.6600 0.0708; 0.1179 0.3952 0.8744; 0.1342 0.3948 0.6250; 0.1159 0.3939 0.3740; 0.1351 0.3963 0.1240; 0.1856 0.1634 0.8207; 0.0668 0.1578 0.5710; 0.1861 0.1600 0.3173; 0.0693 0.1618 0.0690"}}, "notes_on_the_results": {"doubts": ["The tetragonal phase's ions don't respond linearly to fields of ±1 MV/cm in r²SCAN+rVV10, so its linear values may hold only for much smaller ones.", "The methods disagree widely on the tetragonal phase's mean static permittivity: from 49.9 to 100.5."]}, "run_times": ["one phase's search with PET-MAD, and its r²SCAN+rVV10 relaxations in our DFT code, 3 runs (95 atoms): 752 to 953 s each on 4 vCPUs (AMD EPYC).", "one phase's search with PET-MAD, and its r²SCAN+rVV10 relaxations in our DFT code, 3 runs (95 atoms): 1,273 to 1,340 s each on 8 vCPUs (AMD EPYC).", "one phase's r²SCAN+rVV10 relaxations in our DFT code as a clamped film, with starts and steps from PET-MAD, 3 runs (95 atoms): 168 to 453 s each on 8 vCPUs (AMD EPYC).", "r²SCAN+rVV10 relaxations and responses to fields and strains, for 3 phases, in our DFT code (95 atoms): 3,977 s on 16 vCPUs (AMD EPYC).", "the phases relaxed again in r²SCAN, in our DFT code, with steps from PET-MAD (95 atoms): 244 s on 8 vCPUs (AMD EPYC).", "r²SCAN relaxations and responses to fields and strains, for 3 phases, in our DFT code (95 atoms): 1,866 s on 16 vCPUs (AMD EPYC).", "the phases relaxed again in PBEsol, in our DFT code, with steps from PET-MAD (95 atoms): 190 s on 8 vCPUs (AMD EPYC).", "PBEsol relaxations and responses to fields and strains, for 3 phases, in our DFT code (95 atoms): 1,410 s on 16 vCPUs (AMD EPYC).", "the phases relaxed again in LDA, in our DFT code, with steps from PET-MAD (95 atoms): 157 s on 8 vCPUs (AMD EPYC).", "LDA relaxations and responses to fields and strains, for 3 phases, in our DFT code (95 atoms): 1,598 s on 16 vCPUs (AMD EPYC).", "HSE06 single points in our DFT code, with a search for lower electronic states (95 atoms): 34 s on one H200."]}